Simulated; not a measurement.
{"formula": "K3Cu(CN)4", "space_group": "R3c", "property": "lattice thermal conductivity", "of": {"temperature_K": 300}, "method": {"name": "the phonons' Boltzmann equation with three-phonon, four-phonon and isotope scattering, and wave-like tunnelling between branches, on forces from r²SCAN", "program": "The DFT code, phono3py 4.13 and FourPhonon 1.3, with our own scripts for the force constants", "known_error": "In our tests near 300 K, some in PBEsol, crystals that were too anharmonic for this method or had imaginary modes came out at 0.3 to 4 times the measured value."}, "notes": ["The crystal is taken as perfectly ordered, and any mixing of its elements on one kind of site, as in a solid solution, would usually lower the conductivity, and greatly if their masses differ widely.", "An element's sites are numbered in the order in which the structure lists them.", "Wavevectors q are in the reciprocal axes of the conventional cell.", "The remaining notes are on the crystal's structure and ground state.", "The gap in r²SCAN is typically 20 to 30% too narrow, by our tests."], "caution": "Some of these results are doubtful; see the notes after them.", "values": {"conductivity_W_per_m_K": null}, "structure": {"cell": {"a": 9.64, "c": 17.042}, "sites": [["K", "18b", 0.044, 0.4275, 0], ["Cu", "6a", 0, 0, 0.0567], ["C", "6a", 0, 0, 0.1712], ["C", "18b", 0.0171, 0.1971, 0.5198], ["N", "6a", 0, 0, 0.2399], ["N", "18b", 0.0107, 0.3803, 0.1684]], "relaxed_in": "r²SCAN", "starting_structure": "a calculated one from the Materials Project"}, "ground_state": {"method": "r²SCAN", "program": "dft", "energy_above_hull_meV_per_atom": 44, "magnetic_order": "none"}, "notes_on_the_results": {"notes": ["The conductivity isn't settled, since the calculation gives its phonons a mean width of 57.6% of their frequencies, counting none as over 100%, which is too wide for the method, whose limit is 8%. That width may be the method's error, since the crystal has stiff bonds, with phonons up to 2143 cm⁻¹, and where such bonds swing, as in a molecular ion, this method can overstate four-phonon scattering. Without four-phonon scattering, whose calculated rates are unsure once they are so high, the mean width would be 6.3%. The fitted force constants give no imaginary phonon.", "The solution itself came to 1.16 W/(m K), as a mean over directions. That and the figures below may be far off, and count as no values. In our tests, crystals that were too anharmonic mostly came out at 0.4 to 0.9 times their measured conductivities, but CuI at 4 times. The force constants were fitted to the forces in 58 randomly displaced supercells, with Born charges found by perturbation theory with r²SCAN.", "By direction, the solution came to 1.16 W/(m K) in the plane of a and b, and 1.17 along c.", "The heat capacity is 1.75 MJ/(m³ K). In displacements as large as classical thermal motion's, the cubic forces are 20% of the harmonic ones. The strongest bonds set that figure, which says little of a loosely held atom. Over all the modes, most of which carry little heat, the phonons' widths are on average 57.6% of their frequencies, and would be 6.3% without four-phonon scattering. Four-phonon collisions make 76% of the scattering of those that carry the heat.", "Half of the heat is carried by phonons below 28 cm⁻¹, and nine tenths below 94, in a spectrum that reaches 2143 and whose widest gap runs from 411 to 2109. Half is carried by free paths of over 2.2 nm, in modes that hold 0.41% of the heat capacity. Half is carried by phonons that are faster than 1.7 km/s, and half by those that live longer than 0.84 ps. These medians follow whichever modes still carry the heat, so more scattering can raise them.", "By frequency, in steps of 20 cm⁻¹ from zero, the shares of the heat are 30, 44, 7, 4, 6, 3 and 2%, with 3% above 140. By branch, counted from the lowest at each wavevector, the first 6 carry 22, 30, 26, 1, 1 and 1%, and the other 66 together 18%.", "These are the 8 modes with the largest shares of the heat on this mesh of 225 wavevectors, each with its number of equivalent wavevectors, its frequency, speed and lifetime, and their joint share: branch 3 at q = (1/5, 0, 0), ×6, 28 cm⁻¹, 3.2 km/s, 1.5 ps, 11.4%; branch 2 at q = (1/5, 0, 0), ×6, 14 cm⁻¹, 1.9 km/s, 3.8 ps, 9.8%; branch 3 at q = (0, 0, 1/3), ×2, 27 cm⁻¹, 3.9 km/s, 1.7 ps, 5.5%; branch 3 at q = (0, 1/5, 1/3), ×6, 36 cm⁻¹, 3.1 km/s, 0.88 ps, 5.1%; branch 1 at q = (1/5, 0, 0), ×6, 14 cm⁻¹, 1.6 km/s, 1.7 ps, 3.4%; branch 1 at q = (0, 0, 1/3), ×2, 11 cm⁻¹, 1.7 km/s, 4.8 ps, 3.0%; branch 2 at q = (0, 0, 1/3), ×2, 11 cm⁻¹, 1.7 km/s, 4.8 ps, 3.0%; branch 2 at q = (1/5, 0, 1/3), ×6, 20 cm⁻¹, 2.0 km/s, 1.3 ps, 3.0%. The modes nearest Γ also stand for the longer waves that the mesh misses, so their shares, and those of the lowest frequencies, depend on the mesh. The four-phonon rates are sampled at random, so the lifetime and share of a mode that is scattered mostly that way can be far off.", "It would be 20% higher without four-phonon scattering, the same with one isotope of each element, and the same by relaxation times. Tunnelling between modes gives 95% of it, or 1.1 W/(m K), which is left out of the shares of the heat above. In grains of 100 nm, whose walls scatter every phonon, it is 1.16 W/(m K), or 100% as much. That includes 1.1 W/(m K) of tunnelling, which was calculated again with the walls' scattering added to the modes' widths. Of the heat in those grains, tunnelling aside, half is carried below 28 cm⁻¹ and nine tenths below 95, and the lowest three branches carry 77%. Tunnelling isn't calculated again for the mean values without four-phonon scattering and with one isotope of each element, but is held at 1.1 W/(m K).", "By the fitted force constants, the lowest optical mode at Γ is 48 cm⁻¹, moving the atoms mostly perpendicular to c, with 66% of its kinetic energy on K, 14% on Cu and 11% on N (11% on N2); and the lowest mode of the waves that double the cell, at q = (1/2, 0, 1/2), is 32 cm⁻¹, moving the atoms mostly perpendicular to c, with 55% of its kinetic energy on K, 17% on N (13% on N2), 16% on Cu and 12% on C. Under 40 cm⁻¹ the fit can be off by tens of cm⁻¹, and can hide a weak instability. A mode can be low because its atoms are heavy, so these shares needn't show which atom is held most loosely.", "At 300 K its phonons are strongly damped. Heat then also shifts their frequencies, which is left out, and can change the value by a third or more. The widths and the four-phonon share may be too high, and the conductivity too low, since the crystal has stiff bonds, with phonons up to 2143 cm⁻¹, and where such bonds swing, as in a molecular ion, this method can overstate four-phonon scattering.", "A separate calculation of its harmonic spectrum, by frozen waves, found no imaginary mode at its own wavevectors."]}, "run_times": {"this_property": ["Drawing of randomly displaced supercells: 2 s on 4 vCPUs (AMD EPYC).", "r²SCAN single point, 56 runs: from 8 s (96 atoms, 2 k-points) to 24 s (120 atoms, 4 k-points) on 16 vCPUs, summing to 13 min.", "r²SCAN single point, 6 runs: from 14 s to 21 s (both of those: 72 atoms, 2 k-points) on 4 vCPUs (AMD EPYC), summing to 1.7 min.", "r²SCAN DFPT permittivity and Born charges with their ground state (24 atoms, 3×3×3 k-mesh, further k-points of its own for the field's response): 18 s on 16 vCPUs (AMD EPYC).", "phono3py and FourPhonon, phonon Boltzmann transport with three-phonon scattering and randomly sampled four-phonon processes, after a fit of force constants to given forces (24 atoms, 225 three-phonon q-points): 3.6 min on 16 vCPUs (Intel Xeon).", "Together these used 4.7 vCPU-hours."]}}